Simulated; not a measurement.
{"formula": "Eu6SbO12", "space_group": "R-3", "property": "relaxed structure and formation energy", "method": {"name": "r²SCAN", "program": "our DFT code", "known_error": "On oxides and halides in our tests, it missed measured formation enthalpies by 0.07 eV per atom and volumes by 1% on average. Its competing phases and elements may have used any of our builds. Put on one zero, their energies agreed within 0.13 meV per atom in nine of ten, but about one magnetic run in fifty ended in another state."}, "notes": ["A learned potential took the relaxation's first steps, and DFT finished it. No distortion of lower symmetry was looked for, except any that an order of spins or orbitals brings, so the crystal may be unstable against one.", "The values with spin–orbit coupling rest on a further run, with no atom moved and the spins started along c. All the others leave it out. In our tests on six compounds, our DFT code and VASP differed by 0.01 eV per atom on average in the coupling's effect on the formation energy.", "The hull is built from a list of measured and predicted phases of these elements, in the same method. Most of those were relaxed by a learned potential and then loosely by DFT, which in a few left the potential's cell as it was.", "The states at the Fermi level are averaged over about 0.1 eV.", "A label such as O1 counts that element's sites, in the structure's order.", "Our list of phases has no other structure of this formula, so none was compared.", "r²SCAN can make the volume of a compound of divalent Eu 5% too small. It also binds trivalent Eu too weakly, by about 0.6 eV for each Eu atom beyond its usual error, in our test against measurement.", "r²SCAN can choose the wrong magnetic order in a metal."], "caution": "Some of these results are doubtful; see the notes after them.", "structure": {"cell": {"a": 9.93, "c": 9.512}, "sites": [["Eu", "18f", 0.0481, 0.2575, 0.6527], ["Sb", "3a", 0, 0, 0], ["O", "18f", 0.0331, 0.225, 0.4019], ["O", "18f", 0.0428, 0.1905, 0.8912]], "relaxed_in": "r²SCAN", "before_relaxation": {"source": "a guess, made by putting other elements into another crystal's structure, and relaxing or resizing it with learned potentials", "space_group": "R-3", "cell": {"a": 9.931, "c": 9.503}, "sites": [["Eu", "18f", 0.0485, 0.2575, 0.6529], ["Sb", "3a", 0, 0, 0], ["O", "18f", 0.0342, 0.2258, 0.4022], ["O", "18f", 0.0435, 0.1908, 0.8914]]}}, "values": {"formation_energy_eV_per_atom": -2.858, "energy_above_hull_meV_per_atom": 0, "cohesive_energy_eV_per_atom": 5.48, "band_gap_eV": 0.0, "states_at_fermi_level_per_eV_per_atom": 0.47, "unenhanced_sommerfeld_coefficient_mJ_per_K2_per_mol_of_atoms": 1.1, "density_g_per_cm3": 7.52, "volume_Å3_per_atom": 14.25, "magnetic_order": "ferromagnetic", "kind_of_order_is_decided_in_this_method": true, "net_moment_μB_per_formula_unit": 35.0, "formation_energy_with_spin_orbit_eV_per_atom": -2.88, "band_gap_with_spin_orbit_eV": 0.0, "states_at_fermi_level_with_spin_orbit_per_eV_per_atom": 0.51, "dimensions_of_bonding": 3, "is_polar": false, "nearest_neighbours_Å": {"Sb–O": 2.01, "Eu–O": 2.22}, "neighbours": {"Eu": "7 O at 2.22 to 2.58 Å", "Sb": "6 O at 2.01 Å [SbO₆ octahedron, angles 84 to 96°]", "O1": "4 Eu at 2.22 to 2.40 Å", "O2": "1 Sb at 2.01 Å and 3 Eu (1 at 2.36, 1 at 2.45 and 1 at 2.58 Å)"}, "shortest_distances_of_other_pairs_Å": {"Eu–Sb": 3.61, "Eu–Eu": 3.62}, "lowest_mixture_of_other_formulas": [{"formula": "Eu3SbO7", "space_group": "Cmcm", "share_of_atoms": 0.579, "formation_energy_eV_per_atom": -2.771, "structure_is_from": "the Materials Project"}, {"formula": "Eu2O3", "space_group": "Ia-3", "share_of_atoms": 0.263, "formation_energy_eV_per_atom": -3.137}, {"formula": "EuO2", "space_group": "C2/m", "share_of_atoms": 0.158, "formation_energy_eV_per_atom": -2.653, "structure_is_by_analogy": true}], "energy_above_that_mixture_meV_per_atom": -9}, "notes_on_the_results": {"notes": ["Through its 7 O, Eu shares edges with 8 Eu and 1 Sb, and corners with 2 Eu and 1 Sb. Through its 6 O, Sb shares edges with 6 Eu, and corners with 6 Eu.", "The formation energy is relative to distorted bcc Eu (antiferromagnetic in r²SCAN), rhombohedral Sb and O₂ molecules.", "The relaxed crystal is itself among the listed phases, one built by analogy with a form of La₆SbO₁₂.", "Its Eu has a moment of about 6 μB, which marks it as trivalent, or nearly so. The real trivalent ion has no moment in its ground state, since its orbital moment, which is left out here, cancels its spin. r²SCAN also puts its one empty majority-spin 4f level at or just above the Fermi level, which closes any real gap or makes it far too narrow.", "It has no gap, as the valence and conduction bands overlap, by at least 0.11 eV. r²SCAN puts europium's filled 4f states too high, which often closes a gap, and then makes its magnetic order unreliable. In that functional the crystal's electrons nearly fill whole bands, so the real one may well be a semiconductor."]}, "run_times": {"relaxation_and_ground_state": ["The learned potential PET-OMat, first guess at the structure, which DFT may not use (19 atoms): 8 s on 4 vCPUs (AMD EPYC).", "Our DFT code, r²SCAN single point (19 atoms, 54 k-points, spin-polarised): 44 s on 4 vCPUs (Intel Xeon).", "Our DFT code, r²SCAN single point, 16 runs (spin-polarised): from 11 s (38 atoms, 4×4×4 k-mesh, light settings) to 2.7 min (38 atoms, 180 k-points) on 16 vCPUs, summing to 12 min.", "Our DFT code, r²SCAN relaxation, 4 runs (spin-polarised, 5 steps): from 35 s (19 atoms, 160 k-points) to 3.4 min (38 atoms, 162 k-points) on 16 vCPUs (Intel Xeon), summing to 7.5 min.", "Our DFT code, r²SCAN single point with band energies, 2 runs (19 atoms, 324 k-points, spin-polarised): 45 s (bands at 172 k-points) and 45 s (bands at 6 k-points) on 16 vCPUs (Intel Xeon).", "Our DFT code, r²SCAN single point with density of states (19 atoms, 81 k-points, 648-point k-mesh for the density of states, spin-polarised): 36 s on 16 vCPUs (Intel Xeon).", "Our DFT code, r²SCAN+SOC single point with density of states (19 atoms, 81 k-points, 648-point k-mesh for the density of states): 62 s on 16 vCPUs (Intel Xeon).", "Together these used 6.0 vCPU-hours."]}}